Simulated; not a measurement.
{"formula": "V2Te2O9", "space_group": "P2_1/c", "property": "point defect", "of": {"defect": "interstitial Te"}, "method": {"name": "r²SCAN supercell at one k-point, searched from several starting structures in PBEsol, relaxed in VASP, given its energies by single points in our DFT code, corrected for its size, and set against HSE06's band edges", "program": "VASP 6.6.1 for the supercells' structures, with our DFT code for their energies, our DFT code for the band edges and the permittivity, and pydefect 0.10.1 for the correction", "known_error": "This sort of defect wasn't checked systematically, but donors' levels deeper than 0.1 eV were 0.4 eV from measured ones on average, and anion vacancies' 0.6 eV; formation energies were 0.5 eV off for Schottky and Frenkel pairs, nearly all in halides, and a like calculation of neutral oxygen vacancies was 0.8 eV off. All those tests but the oxygen vacancies' had VASP's energies for the supercells, and not our DFT code's. The cells weren't relaxed again in our DFT code, which would usually change the energies only slightly. A capture's relaxation and emission peak are more sensitive to that."}, "notes": ["Charges from +4 to −2 were calculated, in a supercell of 104 atoms whose images lie 12.0 Å apart. There, at one mean-value k-point, away from Γ, VASP relaxed 27 defect structures with PBEsol, and then, with r²SCAN, the best at each charge that the defect held. A relaxation stops, often at its first step in the second functional, once it is predicted to gain under 4 meV more in the first or 8 meV in the second, and that gain is counted. One that runs out of steps may have up to 50 meV left. The size correction (after Kumagai and Oba) uses a static permittivity of 14 to 22 by axis.", "The remaining notes are on the crystal's structure and ground state.", "In our tests on thirteen oxides of pentavalent V, the gap in r²SCAN was from 13% narrower than the measured one to 30% wider, and more often wider."], "caution": "Some of these results are doubtful; see the notes after them.", "values": {"host_band_gap_eV": 3.23, "stable_charges": null, "transition_levels": [{"charges": "+4/+3", "above_valence_band_eV": 1.96, "below_conduction_band_eV": 1.27}, {"charges": "+3/+2", "above_valence_band_eV": null, "below_conduction_band_eV": null}, {"charges": "+2/0", "above_valence_band_eV": null, "below_conduction_band_eV": null}], "formation_energy_with_fermi_level_at_valence_band_top_eV": {"+4": -5.46, "+3": -3.5, "+2": null, "+1": 1.24, "0": 3.46}, "formation_energy_with_fermi_level_in_mid_gap_eV": 1.01, "growth_for_these_energies": {"favours_the_defect": "most", "chemical_potentials_from_elements_at_0_K_eV": {"Te": -0.51}, "in_equilibrium_with": ["solid TeO₂ from our own calculations", "solid VO(TeO₃) from the Materials Project"]}, "opposite_growth": {"chemical_potentials_from_elements_at_0_K_eV": {"Te": -0.99}, "in_equilibrium_with": ["O₂ gas at 1000 K and 1 bar", "solid V₂O₅ from our own calculations"], "adds_to_formation_energy_eV": 0.48}, "unpaired_electrons": {"+4": 0, "+3": 1, "+2": 0, "0": 2}, "capture_of_a_carrier": {"charge_before": 3, "captures": "hole", "zero_phonon_line_eV": 1.96, "relaxation_energy_eV": 0.57, "mean_phonon_energy_meV": 76, "huang_rhys_factor": null, "classical_barrier_to_nonradiative_capture_eV": null, "emission_peak_if_radiative_eV": 1.39, "emission_width_at_300_K_eV": 0.52}}, "structure": {"cell": {"a": 7.23, "b": 9.583, "c": 10.112, "beta": 93.96}, "sites": [["V", "4e", -0.0012, 0.249, 0.0397], ["V", "4e", 0.2915, 0.537, 0.2645], ["Te", "4e", 0.1377, 0.0205, 0.2881], ["Te", "4e", 0.4565, 0.2207, 0.5623], ["O", "4e", 0.0727, 0.6378, 0.57], ["O", "4e", 0.0611, 0.6394, 0.3058], ["O", "4e", 0.0951, 0.0601, 0.6739], ["O", "4e", 0.1695, 0.1512, 0.4292], ["O", "4e", 0.1906, 0.6417, 0.9498], ["O", "4e", 0.2435, 0.1963, 0.125], ["O", "4e", 0.3472, 0.0422, 0.8983], ["O", "4e", 0.4081, 0.7024, 0.2802], ["O", "4e", 0.4452, 0.0418, 0.6433]], "relaxed_in": "r²SCAN", "starting_structure": "a measured one from the Crystallography Open Database"}, "ground_state": {"method": "r²SCAN", "program": "our DFT code", "energy_above_hull_meV_per_atom": 0, "magnetic_order": "none"}, "notes_on_the_results": {"notes": ["Aligned by the mean electrostatic potential, HSE06's valence-band top lies 0.51 eV below r²SCAN's, and its conduction-band bottom 0.56 eV above r²SCAN's, whose gap is 2.16 eV with the supercell's settings. These values leave out spin–orbit coupling, which hardly changes the ground state's gap. Unless it is said below, a deep level stays put while those edges move, so its depth changes by that edge's shift.", "The formation energies and levels are from single points in our DFT code with r²SCAN, at the same k-point, on the structures that VASP relaxed: the perfect cell's and the defect's at charges of +4, +3, +2, +1, 0 and −1. The elements' energies are our DFT code's too, as the chemical potentials are. The structures, the spins, the orbitals that decide which states count and the relaxation that follows a capture are VASP's. So are r²SCAN's own gap and band edges above, and the energy by which the perfect crystal traps a carrier, which therefore compares only roughly with the energies here.", "At a charge of +4, it has 4 O at 1.88 to 2.18 Å. At a charge of +3, with one unpaired electron and 57% of the atoms' spin on one V, it has 4 O at 1.86 to 2.13 Å. At a charge of 0, with two unpaired electrons and 85% of the atoms' spin on two V, it has 2 O at 1.93 to 1.96 Å. At a charge of −1, with three unpaired electrons and 82% of the atoms' spin on three V, it has 3 O at 1.95 to 2.34 Å.", "From its element at 0 K, whatever else that would form, it costs 0.51 eV less.", "At a charge of +3 the defect can capture a hole from the valence-band top, which frees 1.96 eV. The atoms then move, by 1.8 amu^½ Å in mass-weighted distance, and give 0.57 eV to phonons, so the emission peaks at 1.39 eV. Of that relaxation, 0.28 eV is the correction for the cell's size, mostly for the ions' polarisation beyond it. The motion and its forces are only those within the cell. By the forces that set off that motion, the phonons' mean energy is 76 meV. That makes the band 0.49 eV wide at half its height in the cold, and 0.52 eV at 300 K. The classical barrier to capture and the Huang–Rhys factor are too sensitive to the small forces that were left on the initial structure to be given. Any error in HSE06's gap passes into these energies. Stiff modes rule the phonons' mean energy, so a Huang–Rhys factor made from it would be a lower bound. The hole is taken from its band's edge, though by this method it first traps itself in this crystal, by 0.37 eV, which would lower the zero-phonon line by as much. In our tests in GaN, this method's emission peaks were 0.15 to 0.9 eV too low.", "The search stops at a charge of +4, though the defect has more electrons to lose. So a level may be missing, and the formation energy too high where the Fermi level is low.", "At a charge of −1, but for the move of the conduction-band bottom to HSE06's, electrons are bound hardly more deeply than in the perfect crystal, if at all, and may lie on the host. So that charge isn't counted. The closed shell at a charge of +2 came out unstable beside a stable open one, from whose structure it wasn't started. So a lower form or spin of it may have been missed, and its energy and levels aren't settled. Whether a charge more negative than 0 is stable isn't known, since that turns on an energy that this method can't give.", "These numbers aren't settled, and are only for information. The charges that came out stable are +4, +3, 0 and −1. With the Fermi level at the valence-band top, the formation energy came out at −0.83 eV at a charge of +2 and 5.95 eV at −1. Counted from the valence-band top, the runs put the level (+3/0) at 2.32 eV and the level (0/−1) at 2.49 eV.", "O₂ is taken as no richer than at 1000 K and 1 bar, and all else is at 0 K. With the Fermi level less than 1.36 eV above the valence-band top its energy is below zero, so it would form until it had pushed the Fermi level back.", "The size correction reaches 2.0 eV, so the energy at a charge of +4 is less sure. Its structure at a charge of +2 isn't described here, and may differ by bonds that are broken or made. Each charge's spin was chosen at a k-point that splits degenerate levels, and in PBEsol unless another came close there, so a higher one may be the true one. Only its likeliest places were calculated, so a lower one may have been missed. Only the nearest neighbours are listed, so longer bonds may be left out. In such a compound of V, HSE06's gap may be too wide as well as too narrow, and the levels' depths err with it. The edges' error also passes into the formation energies of charged states, and of those with a shallow or localised carrier."]}, "run_times": {"this_property": ["Our DFT code, r²SCAN single point (52 atoms, 16 k-points): 13 s on 16 vCPUs (AMD EPYC).", "Our DFT code, HSE06 single point with band energies (52 atoms, 16 k-points, bands at 3 k-points): 6.9 min on 32 vCPUs (AMD EPYC).", "Our DFT code, r²SCAN single point with band energies (52 atoms, 36 k-points, bands at 4 k-points): 22 s on 16 vCPUs (AMD EPYC).", "Our DFT code, r²SCAN DFPT Γ-point phonons, permittivity and Born charges with their ground state (52 atoms, 24 k-points, further k-points of its own for the field's response): 5.8 min on 16 vCPUs (AMD EPYC).", "pydefect, finite-size charge corrections, 28 runs: 2 to 3 s each on 4 vCPUs, summing to 65 s.", "Our DFT code, r²SCAN single point, 7 runs (1 k-point): from 34 s (105 atoms, charged cell) to 9.3 min (105 atoms, spin-polarised, charged cell) on 4 vCPUs (Intel Xeon), summing to 26 min.", "Its runs, timed or not, include those on the perfect crystal, and any on an element, but not those behind its hull of competing phases."]}}